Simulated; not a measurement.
{"formula": "Cs2ScInTe4", "space_group": "Fddd", "property": "relaxed structure and formation energy", "method": {"name": "r²SCAN+rVV10", "program": "dft"}, "notes": ["A learned potential took the relaxation's first steps, and DFT finished it. No distortion of lower symmetry was looked for, except any that an order of spins or orbitals brings, so the crystal may be unstable against one.", "The values with spin–orbit coupling rest on a further run, with no atom moved. All the others leave it out.", "The hull is built from a list of measured and predicted phases of these elements, in the same method. Most of those were relaxed by a learned potential and then loosely by DFT, which in a few left the potential's cell as it was.", "In our tests the cohesive energies of 22 transition metals missed by 0.4 eV per atom on average, and a compound carries its elements' errors in proportion.", "The formation energy is relative to bcc Cs, hcp Sc (ferromagnetic in r²SCAN+rVV10, unlike the real metal; the moments lower that metal by about 40 meV per Sc atom), fcc In and trigonal Te.", "Our list of phases has no other structure of this formula, so none was compared.", "The gap in r²SCAN+rVV10 is typically 20 to 30% too narrow, by our tests."], "structure": {"origin_choice": 2, "cell": {"a": 6.712, "b": 15.181, "c": 27.211}, "sites": [["Cs", "16g", 0.125, 0.125, 0.3053], ["Sc", "8a", 0.125, 0.125, 0.125], ["In", "8b", 0.125, 0.125, 0.625], ["Te", "32h", 0.1224, 0.2697, 0.4319]], "relaxed_in": "r²SCAN+rVV10", "before_relaxation": {"source": "a calculated one from the Alexandria database", "space_group": "Fddd", "origin_choice": 2, "cell": {"a": 6.78, "b": 15.811, "c": 27.792}, "sites": [["Cs", "16g", 0.125, 0.125, 0.306], ["Sc", "8a", 0.125, 0.125, 0.125], ["In", "8b", 0.125, 0.125, 0.625], ["Te", "32h", 0.1213, 0.2723, 0.4307]]}}, "values": {"formation_energy_eV_per_atom": -1.136, "energy_above_hull_meV_per_atom": 67, "cohesive_energy_eV_per_atom": 3.44, "band_gap_eV": 2.12, "gap_is_direct": true, "least_direct_gap_eV": 2.12, "density_g_per_cm3": 4.48, "volume_Å3_per_atom": 43.32, "magnetic_order": "none", "formation_energy_with_spin_orbit_eV_per_atom": -1.132, "band_gap_with_spin_orbit_eV": 2.1, "least_direct_gap_with_spin_orbit_eV": 2.1, "dimensions_of_bonding": 3, "is_polar": false, "nearest_neighbours_Å": {"Sc–Te": 2.78, "In–Te": 2.8, "Cs–Te": 4.01}, "neighbours": {"Cs": "8 Te at 4.01 to 4.08 Å", "Sc": "4 Te at 2.78 Å and 2 In at 3.36 Å [ScTe₄ tetrahedron]", "In": "4 Te at 2.80 Å and 2 Sc at 3.36 Å [InTe₄ tetrahedron, angles 105 to 113°]", "Te": "1 Sc at 2.78 Å, 1 In at 2.80 Å (Sc–Te–In 74°) and 4 Cs at 4.01 to 4.08 Å"}, "lowest_mixture_of_other_formulas": [{"formula": "CsScTe2", "space_group": "P6_3/mmc", "share_of_atoms": 0.5, "formation_energy_eV_per_atom": -1.485, "structure_is_from": "Alexandria"}, {"formula": "CsInTe2", "space_group": "I4/mcm", "share_of_atoms": 0.5, "formation_energy_eV_per_atom": -0.921, "structure_is_by_analogy": true}], "energy_above_that_mixture_meV_per_atom": 67}, "notes_on_the_results": {"notes": ["Through its 4 Te, Sc shares edges with 2 In. Through its 4 Te, In shares edges with 2 Sc. That count leaves out Cs.", "The CsInTe₂ in the mixture lies 4 meV per atom below a measured form, which is in space group C2/c (COD 4336326).", "No moments survive from a start with parallel spins.", "The band gap is direct, at Γ."], "on_the_method": {"known_error": "On compounds with a large volume per atom in our tests, it missed measured formation enthalpies by 0.06 eV per atom and volumes by 1.7% on average. Its competing phases and elements may have used any of our builds. Put on one zero, their energies agreed within 0.13 meV per atom in nine of ten, but about one magnetic run in fifty ended in another state."}}, "run_times": {"relaxation_and_ground_state": ["The learned potential PET-MAD, first guess at the structure, which DFT may not use (16 atoms): 17 s on 4 vCPUs (AMD EPYC).", "r²SCAN+rVV10 single point, 2 runs (16 atoms): 14 s (12 k-points) and 35 s (20 k-points, spin-polarised) on 4 vCPUs (Intel Xeon).", "r²SCAN+rVV10 relaxation, 2 runs (16 atoms): 13 s (20 k-points, 7 steps) and 21 s (81 k-points, 2 steps) on 16 vCPUs.", "r²SCAN+rVV10 single point with band energies (16 atoms, 20 k-points, bands at 30 k-points): 16 s on 16 vCPUs (Intel Xeon).", "r²SCAN+rVV10 single point with band energies (16 atoms, 20 k-points, bands at 4 k-points): 20 s on 4 vCPUs (Intel Xeon).", "r²SCAN+rVV10+SOC single point with band energies (16 atoms, 12 k-points, bands at 9 k-points): 31 s on 16 vCPUs (Intel Xeon).", "Together these used 27 vCPU-minutes."]}}